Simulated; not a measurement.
{"series": "XPS lines: the O vacancy in a stack of HfO₂/SiO₂ on Si(110), by its depth at interface 1, the upper (110) face of Si under SiO₂", "what_changes": "its depth. The atom with the hole differs too, as each member says", "about": "These values are gathered from the members' own records, and the series may have further members that aren't given here. A pair of members is compared in the methods that have both. The methods disagree on it if two put it in opposite orders, each by more than any stated margin, and it's otherwise too close to tell if one is within that margin. Signs are counted likewise. A percentage is null where the mean size is within the margin. Agreement between methods doesn't show that they're right.", "quantities": [{"quantity": "the change that the defect makes in an atom's O 1s binding energy, in eV, with the defect in charge 0", "methods_and_checks": ["XPS binding energies by ΔSCF in VASP 6.6.1, with plane waves to 420 eV and PAW potentials, in the screened hybrid HSE06, the meta-GGA r²SCAN and the GGA PBEsol, each self-consistent. A binding energy is the total energy with one core electron taken from one atom, less the ground state's, with the atoms held. The valence electrons relax about the hole. The hole is spherical and has no spin, and the other core electrons are frozen, so there are no multiplets, spin–orbit splittings, satellites or widths. The structures were relaxed beforehand in our DFT code's HSE06. The runs have the one k-point (¼, ¼, ¼). The electron leaves the cell, and the hole's periodic images are removed by this study's own solution of Komsa and Pasquarello's model, with the layers' calculated optical permittivities. That leaves a lone hole at its nearest interface, with the thick layer on each side going on for ever, and with any layer of under 8.5 Å between them as it is. No layer has free carriers. The defect has the lowest form that a search found near its site, from starts that were built by rule or proposed by learned potentials. It's named as it was built, and its bonds show what it became. Only a few of the added and near atoms have a hole. Most near ones were picked for a bond to an added atom or for the largest change of their potential in our DFT code, so they aren't typical. Each charge has the spin that a search for lower electronic states found in our DFT code, and keeps it with the hole. Of the charges that stayed at the defect, those given are up to three that HSE06 has lowest as the Fermi level crosses the gap of Si, with the one at its top, and the neutral one of a bare O vacancy. None under −4 was tried, and those over +4 only for some impurities and added protons. The defect's own images are removed by that model too, with static permittivities, and its cell is lined up with the clean stack at the far atoms. Each binding energy is calculated as a difference from the same line in a gas, and put on an absolute scale by the measured O 1s at 539.9 eV in H₂O (as given in Huang, J. Chem. Theory Comput., 20, 7990, 2024). A shift uses no measured value. The valence edge of Si is its bulk's, at the layer's middle in the clean stack, in each functional's own bands, and a crystal's includes spin–orbit coupling. Its distance from this cell's last filled level is our DFT code's, with r²SCAN's for PBEsol. A measurement from the Fermi level is higher by that level's height over the edge. Against measurements, this study's HSE06 values (r²SCAN's at metals) were off on average by 0.32 eV (28.4%) in 55 shifts of atoms at interfaces or defects (with the right sign in 50 of the 51 of 0.3 eV or more), 0.33 eV (12.1%) in 16 shifts between layers (with the right sign in 16 of the 16 of 0.3 eV or more) and 0.42 eV (42% of a typical shift of 1 eV) in 38 lines counted from another element's or from a metal's Fermi level. Our marks are 25% with nine right signs in ten for each of the first two groups, and 0.5 eV for the third. By those, the first misses. Without GeO₂'s values, whose miss led us to change Ge's PAW file, the first group was 0.29 eV (26.6%) off, and the first misses. 49 more measured values have no calculated one. A measured peak's assignment to a bonding is itself often inferred, and some were measured on another shell, as Ga's and Ge's 3d. Of the shifts in the first two groups, O's 12 were 0.50 eV (32.1%) off. As a test of the frozen core, HSE06's shifts between gas molecules were set against all-electron ΔSCF in PySCF: O 1s was, on average over 15 shifts, 0.02 eV (1%) off. Each value is one atom's, in one small model, and atoms of one bonding differ by a few tenths of an eV in a glass. The core is frozen but for the hole."], "members": [{"member": "a vacancy of O (built at O189), 2.5 Å into the amorphous SiO₂ from interface 1: O167, 2.5 Å from the defect's centre, with bonds to two Si", "HSE06": -0.33, "r²SCAN": -0.33, "PBEsol": -0.3}, {"member": "a vacancy of O (built at O163), 2.2 Å into the amorphous SiO₂ from interface 2: O98, 2.6 Å from the defect's centre, with bonds to two Si", "HSE06": -0.64, "r²SCAN": -0.63, "PBEsol": -0.6}], "agreement": {"margin": 0.1, "all methods": {"on_each_member's_sign": {"agree": 2, "disagree": 0}, "on_each_pair's_order": {"agree": 1, "disagree": 0}}, "r²SCAN against HSE06": {"on_each_member's_sign": {"agree": 2, "disagree": 0}, "on_each_pair's_order": {"agree": 1, "disagree": 0}, "mean_difference": 0.005, "mean_absolute_difference_as_percent_of_the_mean_size": 1.0, "mean_absolute_difference_in_changes_between_members_as_percent_of_their_mean_size": 3.2}, "PBEsol against HSE06": {"on_each_member's_sign": {"agree": 2, "disagree": 0}, "on_each_pair's_order": {"agree": 1, "disagree": 0}, "mean_difference": 0.035, "mean_absolute_difference_as_percent_of_the_mean_size": 7.2, "mean_absolute_difference_in_changes_between_members_as_percent_of_their_mean_size": 3.2}}}, {"quantity": "the change that the defect makes in an atom's Si 2p binding energy, in eV, with the defect in charge 0", "methods_and_checks": ["XPS binding energies by ΔSCF in VASP 6.6.1, with plane waves to 420 eV and PAW potentials, in the screened hybrid HSE06, the meta-GGA r²SCAN and the GGA PBEsol, each self-consistent. A binding energy is the total energy with one core electron taken from one atom, less the ground state's, with the atoms held. The valence electrons relax about the hole. The hole is spherical and has no spin, and the other core electrons are frozen, so there are no multiplets, spin–orbit splittings, satellites or widths. The structures were relaxed beforehand in our DFT code's HSE06. The runs have the one k-point (¼, ¼, ¼). The electron leaves the cell, and the hole's periodic images are removed by this study's own solution of Komsa and Pasquarello's model, with the layers' calculated optical permittivities. That leaves a lone hole at its nearest interface, with the thick layer on each side going on for ever, and with any layer of under 8.5 Å between them as it is. No layer has free carriers. The defect has the lowest form that a search found near its site, from starts that were built by rule or proposed by learned potentials. It's named as it was built, and its bonds show what it became. Only a few of the added and near atoms have a hole. Most near ones were picked for a bond to an added atom or for the largest change of their potential in our DFT code, so they aren't typical. Each charge has the spin that a search for lower electronic states found in our DFT code, and keeps it with the hole. Of the charges that stayed at the defect, those given are up to three that HSE06 has lowest as the Fermi level crosses the gap of Si, with the one at its top, and the neutral one of a bare O vacancy. None under −4 was tried, and those over +4 only for some impurities and added protons. The defect's own images are removed by that model too, with static permittivities, and its cell is lined up with the clean stack at the far atoms. Each binding energy is calculated as a difference from the same line in a gas, and put on an absolute scale by the measured Si 2p at 107.3 eV in SiH₄ (as given in Ozaki, arXiv:1607.05544, 2016). A shift uses no measured value. The valence edge of Si is its bulk's, at the layer's middle in the clean stack, in each functional's own bands, and a crystal's includes spin–orbit coupling. Its distance from this cell's last filled level is our DFT code's, with r²SCAN's for PBEsol. A measurement from the Fermi level is higher by that level's height over the edge. Against measurements, this study's HSE06 values (r²SCAN's at metals) were off on average by 0.32 eV (28.4%) in 55 shifts of atoms at interfaces or defects (with the right sign in 50 of the 51 of 0.3 eV or more), 0.33 eV (12.1%) in 16 shifts between layers (with the right sign in 16 of the 16 of 0.3 eV or more) and 0.42 eV (42% of a typical shift of 1 eV) in 38 lines counted from another element's or from a metal's Fermi level. Our marks are 25% with nine right signs in ten for each of the first two groups, and 0.5 eV for the third. By those, the first misses. Without GeO₂'s values, whose miss led us to change Ge's PAW file, the first group was 0.29 eV (26.6%) off, and the first misses. 49 more measured values have no calculated one. A measured peak's assignment to a bonding is itself often inferred, and some were measured on another shell, as Ga's and Ge's 3d. Of the shifts in the first two groups, Si's 36 were 0.20 eV (10.8%) off. As a test of the frozen core, HSE06's shifts between gas molecules were set against all-electron ΔSCF in PySCF: Si 2p was, on average over 5 shifts, 0.26 eV (12%) too large. Each value is one atom's, in one small model, and atoms of one bonding differ by a few tenths of an eV in a glass. The core is frozen but for the hole."], "members": [{"member": "a vacancy of O (built at O189), 2.5 Å into the amorphous SiO₂ from interface 1: Si175, 1.3 Å from the defect's centre, with bonds to three O and one Si", "HSE06": -0.58, "r²SCAN": -0.64, "PBEsol": -0.54}, {"member": "a vacancy of O (built at O189), 2.5 Å into the amorphous SiO₂ from interface 1: Si228, 1.3 Å from the defect's centre, with bonds to three O and one Si", "HSE06": -0.65, "r²SCAN": -0.7, "PBEsol": -0.6}, {"member": "a vacancy of O (built at O163), 2.2 Å into the amorphous SiO₂ from interface 2: Si136, 1.3 Å from the defect's centre, with bonds to three O and one Hf", "HSE06": -1.2, "r²SCAN": -1.25, "PBEsol": -1.1}], "agreement": {"margin": 0.1, "all methods": {"on_each_member's_sign": {"agree": 3, "disagree": 0}, "on_each_pair's_order": {"agree": 2, "disagree": 0, "too_close_to_tell": 1}}, "r²SCAN against HSE06": {"on_each_member's_sign": {"agree": 3, "disagree": 0}, "on_each_pair's_order": {"agree": 2, "disagree": 0, "too_close_to_tell": 1}, "mean_difference": -0.0533, "mean_absolute_difference_as_percent_of_the_mean_size": 6.6, "mean_absolute_difference_in_changes_between_members_as_percent_of_their_mean_size": 1.6}, "PBEsol against HSE06": {"on_each_member's_sign": {"agree": 3, "disagree": 0}, "on_each_pair's_order": {"agree": 2, "disagree": 0, "too_close_to_tell": 1}, "mean_difference": 0.0633, "mean_absolute_difference_as_percent_of_the_mean_size": 7.8, "mean_absolute_difference_in_changes_between_members_as_percent_of_their_mean_size": 9.7}}}]}